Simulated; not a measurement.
{"formula": "Ag3TaTe4", "space_group": "P-43m", "property": "lattice thermal conductivity", "of": {"temperature_K": 600}, "method": {"name": "the phonons' Boltzmann equation with three-phonon, four-phonon and isotope scattering, and wave-like tunnelling between branches, on forces from r²SCAN+rVV10", "program": "The DFT code, phono3py 4.13 and FourPhonon 1.3, with our own scripts for the force constants", "known_error": "In our test of r²SCAN near 300 K on 7 crystals with such strongly damped phonons, it was typically a factor of 1.4 from the measured value, and mostly too low."}, "notes": ["The crystal is taken as perfectly ordered, and any mixing of its elements on one kind of site, as in a solid solution, would usually lower the conductivity, and greatly if their masses differ widely.", "The conductivity is a mean over directions, for the perfect lattice as it is at 0 K, whether or not that survives to this temperature.", "The force constants were fitted to the forces in 78 randomly displaced supercells, with Born charges found by perturbation theory with r²SCAN.", "The strongest bonds set the cubic forces' share, which says little of a loosely held atom.", "The carriers' medians are weighted by the heat that each mode carries, and that of the free path needn't be the product of the other two. These medians follow whichever modes still carry the heat, so more scattering can raise them.", "Branches are counted from the lowest at each wavevector.", "The phonons' mesh has 1,331 wavevectors, and a listed mode's share of the heat is that of all its equivalent wavevectors together. The modes nearest Γ also stand for the longer waves that the mesh misses, so their shares, and those of the lowest frequencies, depend on the mesh. The four-phonon rates are sampled at random, so the lifetime and share of a mode that is scattered mostly that way can be far off.", "Tunnelling between branches is in the conductivity, and is left out of the shares of the heat and of the medians.", "Wavevectors q are in the reciprocal axes of the conventional cell.", "The values leave out spin–orbit coupling.", "The remaining notes are on the crystal's structure and ground state.", "r²SCAN+rVV10 puts Cu's and Ag's filled d levels too high, so such a compound's gap is typically 0.6 to 1.1 eV too narrow, and can close.", "With spin–orbit coupling a gap in r²SCAN+rVV10 is usually too narrow, so it needn't be nearer the real one than the gap without."], "caution": "Some of these results are doubtful; see the notes after them.", "structure": {"cell": {"a": 6.352}, "sites": [["Ag", "3c", 0, 0.5, 0.5], ["Ta", "1b", 0.5, 0.5, 0.5], ["Te", "4e", 0.2548, 0.2548, 0.2548]], "relaxed_in": "r²SCAN+rVV10", "starting_structure": "a calculated one, made by putting other elements into a structure from the Materials Project or the Crystallography Open Database and relaxing it with the learned potential PET-OMat"}, "values": {"conductivity_W_per_m_K": 0.99, "isotopically_pure_conductivity_W_per_m_K": 0.99, "conductivity_in_100_nm_grains_W_per_m_K": 0.64, "frequency_below_which_heat_is_carried_in_100_nm_grains_cm-1": {"50%": 21, "90%": 44}, "percent_of_heat_by_the_lowest_three_branches_in_100_nm_grains": 82, "lattice_thermal_diffusivity_mm2_per_s": 0.78, "isochoric_heat_capacity_MJ_per_m3_K": 1.28, "heat_carriers": {"median_free_path_nm": 41, "median_speed_km_per_s": 1.1, "median_lifetime_ps": 33, "percent_of_heat_capacity_that_carries_half_the_heat": 0.61}, "frequency_below_which_heat_is_carried_cm-1": {"50%": 16, "90%": 36}, "percent_of_heat_by_frequency_cm-1": {"0 to 10": 22, "10 to 15": 17, "15 to 20": 24, "20 to 25": 13, "25 to 30": 9, "30 to 35": 4, "35 to 40": 3, "40 to 45": 3, "45 to 50": 1, "over 50": 4}, "percent_of_heat_by_branch": {"1": 30, "2": 31, "3": 28, "4": 3, "5": 2, "6": 2, "7 to 24": 4}, "modes_that_carry_the_most_heat": [{"branch": 3, "at": "q = (1/11, 1/11, 0)", "equivalent_wavevectors": 12, "frequency_cm-1": 15, "speed_km_per_s": 2.1, "lifetime_ps": 62, "percent_of_heat": 7.0}, {"branch": 2, "at": "q = (1/11, 0, 0)", "equivalent_wavevectors": 6, "frequency_cm-1": 5, "speed_km_per_s": 1.1, "lifetime_ps": 380, "percent_of_heat": 6.1}, {"branch": 1, "at": "q = (1/11, 0, 0)", "equivalent_wavevectors": 6, "frequency_cm-1": 5, "speed_km_per_s": 1.1, "lifetime_ps": 380, "percent_of_heat": 6.1}, {"branch": 3, "at": "q = (1/11, 0, 0)", "equivalent_wavevectors": 6, "frequency_cm-1": 12, "speed_km_per_s": 2.5, "lifetime_ps": 68, "percent_of_heat": 6.0}, {"branch": 1, "at": "q = (1/11, 1/11, 0)", "equivalent_wavevectors": 12, "frequency_cm-1": 8, "speed_km_per_s": 1.1, "lifetime_ps": 190, "percent_of_heat": 6.0}, {"branch": 2, "at": "q = (2/11, 1/11, 0)", "equivalent_wavevectors": 24, "frequency_cm-1": 14, "speed_km_per_s": 1.4, "lifetime_ps": 38, "percent_of_heat": 3.0}, {"branch": 3, "at": "q = (1/11, 1/11, 1/11)", "equivalent_wavevectors": 8, "frequency_cm-1": 18, "speed_km_per_s": 2.1, "lifetime_ps": 47, "percent_of_heat": 3.0}, {"branch": 3, "at": "q = (2/11, 1/11, 0)", "equivalent_wavevectors": 24, "frequency_cm-1": 24, "speed_km_per_s": 2.0, "lifetime_ps": 18, "percent_of_heat": 2.9}], "heat_capacity_weighted_anharmonic_linewidth_percent_of_frequency": 5.8, "that_linewidth_without_four_phonon_scattering_percent": 2.6, "cubic_forces_at_classical_thermal_displacements_percent_of_harmonic": 29, "four_phonon_percent_of_heat_carrying_phonons_scattering": 42, "tunnelling_percent_of_conductivity": 8}, "ground_state": {"method": "r²SCAN+rVV10", "program": "dft", "energy_above_hull_meV_per_atom": 0, "magnetic_order": "none"}, "notes_on_the_results": {"notes": ["The conductivity would be 86% higher without four-phonon scattering, and unchanged in the relaxation-time approximation. The rise without four-phonon scattering is more than those collisions' share suggests, partly since it rests on modes with little other scattering, which are sampled coarsely.", "Our own correction for the longest sound waves, which phono3py's mesh samples poorly, gives 14% of the conductivity.", "The grains' walls are taken to scatter every phonon. The conductivity in grains includes 0.07 W/(m K) of tunnelling, which was calculated again with the walls' scattering added to the modes' widths.", "Tunnelling isn't calculated again for the mean values without four-phonon scattering and with one isotope of each element, but is held at 0.07 W/(m K).", "By the fitted force constants, the lowest optical mode at Γ is 34 cm⁻¹, with 56% of its kinetic energy on Ag and 44% on Te; and the lowest mode of the waves that double the cell, at X, is 17 cm⁻¹, moving the atoms mostly across the wavevector, with 50% of its kinetic energy on Te, 36% on Ag and 15% on Ta. Under 40 cm⁻¹ the fit can be off by tens of cm⁻¹, and can hide a weak instability. A mode can be low because its atoms are heavy, so these shares needn't show which atom is held most loosely.", "At 600 K its phonons are strongly damped. Heat then also shifts their frequencies, which is left out, and can change the value by a third or more.", "A separate calculation of its harmonic spectrum, by frozen waves, found no imaginary mode at its own wavevectors.", "The remaining notes are on the crystal's structure and ground state.", "The crystal's relaxation began in space group Cmm2 with 8 atoms in the primitive cell, and ended within 0.03 Å of the higher symmetry of space group P-43m."]}, "run_times": {"this_property": ["Drawing of randomly displaced supercells: 1 s on 4 vCPUs (AMD EPYC).", "r²SCAN+rVV10 single point, 58 runs: from 9 s (32 atoms, 6 k-points) to 29 s (40 atoms, 18 k-points) on 16 vCPUs (AMD EPYC), summing to 14 min.", "r²SCAN+rVV10 single point, 24 runs: from 17 s (24 atoms, 2×2×2 k-mesh) to 25 s (32 atoms, 4 k-points) on 4 vCPUs (AMD EPYC), summing to 8.1 min.", "r²SCAN DFPT permittivity and Born charges with their ground state (8 atoms, 54 k-points, 288-point k-mesh for the field's response in a reduced basis): 3.7 min on 16 vCPUs (AMD EPYC).", "phono3py and FourPhonon, phonon Boltzmann transport with three-phonon scattering and randomly sampled four-phonon processes, after a fit of force constants to given forces (8 atoms, 1,331 three-phonon q-points): 52 s on 16 vCPUs (AMD EPYC).", "Together these used 5.6 vCPU-hours."]}}